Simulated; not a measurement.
{"formula": "ScCu2Ge2", "space_group": "I4/mmm", "property": "relaxed structure and formation energy", "method": {"name": "r²SCAN", "program": "dft", "known_error": "On alloys and other crystals with few anions or none in our tests, it missed measured formation enthalpies by 0.05 eV per atom and volumes by 1.5% on average. Its competing phases and elements may have used any of our builds. Put on one zero, their energies agreed within 0.13 meV per atom in nine of ten, but about one magnetic run in fifty ended in another state."}, "notes": ["A learned potential took the relaxation's first steps, and DFT finished it. No distortion of lower symmetry was looked for, except any that an order of spins or orbitals brings, so the crystal may be unstable against one.", "The hull is built from a list of measured and predicted phases of these elements, in the same method. Most of those were relaxed by a learned potential and then loosely by DFT, which in a few left the potential's cell as it was.", "In our tests the cohesive energies of 22 transition metals missed by 0.4 eV per atom on average, and a compound carries its elements' errors in proportion.", "The states at the Fermi level are averaged over about 0.1 eV.", "The formation energy is relative to hcp Sc (ferromagnetic in r²SCAN, unlike the real metal; the moments lower that metal by about 40 meV per Sc atom), fcc Cu and diamond Ge.", "Our list of phases has no other structure of this formula, so none was compared."], "values": {"formation_energy_eV_per_atom": -0.407, "energy_above_hull_meV_per_atom": 43, "cohesive_energy_eV_per_atom": 4.32, "band_gap_eV": 0.0, "states_at_fermi_level_per_eV_per_atom": 0.21, "unenhanced_sommerfeld_coefficient_mJ_per_K2_per_mol_of_atoms": 0.49, "density_g_per_cm3": 6.74, "volume_Å3_per_atom": 15.63, "magnetic_order": "none", "dimensions_of_bonding": 3, "is_polar": false, "nearest_neighbours_Å": {"Ge–Ge": 2.38, "Cu–Ge": 2.4, "Sc–Ge": 2.99}, "neighbours": {"Sc": "8 Ge at 2.99 Å and 8 Cu at 3.24 Å", "Cu": "4 Ge at 2.40 Å, 4 Cu at 2.74 Å and 4 Sc at 3.24 Å [distorted cuboctahedron]", "Ge": "1 Ge at 2.38 Å, 4 Cu at 2.40 Å and 4 Sc at 2.99 Å"}, "shortest_distances_of_other_pairs_Å": {"Sc–Sc": 3.88}, "lowest_mixture_of_other_formulas": [{"formula": "Sc3Cu4Ge4", "space_group": "Immm", "share_of_atoms": 0.733, "formation_energy_eV_per_atom": -0.614, "structure_is_from": "the Materials Project"}, {"formula": "Cu", "share_of_atoms": 0.133}, {"formula": "Ge", "share_of_atoms": 0.133}], "energy_above_that_mixture_meV_per_atom": 43}, "structure": {"cell": {"a": 3.878, "c": 10.397}, "sites": [["Sc", "2a", 0, 0, 0], ["Cu", "4d", 0, 0.5, 0.25], ["Ge", "4e", 0, 0, 0.3855]], "relaxed_in": "r²SCAN", "before_relaxation": {"source": "a calculated one from the Alexandria database", "space_group": "I4/mmm", "cell": {"a": 3.913, "c": 10.495}, "sites": [["Sc", "2a", 0, 0, 0], ["Cu", "4d", 0, 0.5, 0.25], ["Ge", "4e", 0, 0, 0.3854]]}}, "notes_on_the_results": {"notes": ["The relaxed crystal is itself among the listed phases, one built by analogy with a form of ScCu₂Si₂.", "No lower state came from starting with parallel spins."]}, "run_times": {"relaxation_and_ground_state": ["The learned potential PET-MAD, first guess at the structure, which DFT may not use (5 atoms): 15 s on 4 vCPUs (AMD EPYC).", "r²SCAN single point, 5 runs (5 atoms): from 7 s (400 k-points, light settings) to 11 s (1,125 k-points) on 4 vCPUs (AMD EPYC), summing to 43 s.", "r²SCAN relaxation (5 atoms, 512 k-points, 6 steps): 13 s on 4 vCPUs (AMD EPYC).", "r²SCAN single point with band energies (5 atoms, 576 k-points, bands at 284 k-points): 16 s on 4 vCPUs (AMD EPYC).", "Together these used 5.8 vCPU-minutes."]}}